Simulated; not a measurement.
{"formula": "Ba5Tm8Zn4O21", "space_group": "I4/m", "property": "band gap", "method": {"name": "HSE06, without phonons or spin–orbit coupling", "program": "our DFT code"}, "notes": ["Real 4f levels can lie within the gap, and absorb light below it.", "Coordinates of k are in the reciprocal axes of the conventional cell.", "The remaining notes are on the crystal's structure and ground state.", "Tm is calculated as trivalent, with its 4f electrons held in the core, so their moment and levels are left out. Its PAW file is pslibrary's, regenerated with an added f projector that was set by agreement with VASP.", "Tm's empty 4f level may really lie below the conduction band, and narrow the gap."], "structure": {"cell": {"a": 13.587, "c": 5.64}, "sites": [["Ba", "2a", 0, 0, 0], ["Ba", "8h", 0.1402, 0.4637, 0], ["Tm", "8h", 0.1683, 0.7524, 0], ["Tm", "8h", 0.3579, 0.5881, 0], ["Zn", "8h", 0.0404, 0.2492, 0], ["O", "2b", 0, 0, 0.5], ["O", "8h", 0.0395, 0.6301, 0], ["O", "16i", 0.0486, 0.8228, 0.2508], ["O", "16i", 0.1484, 0.2569, 0.2489]], "relaxed_in": "r²SCAN", "starting_structure": "a measured one from the Crystallography Open Database"}, "values": {"band_gap_eV": 4.96, "gap_type": "indirect", "valence_top_at": "zone-boundary point k = (1, 0, 0)", "conduction_bottom_at": "zone-boundary point k = (0.5, 0.5, 0)", "least_direct_gap_eV": 5.03, "least_direct_gap_at": "zone-boundary point k = (0.5, 0.5, 0)"}, "ground_state": {"method": "r²SCAN", "program": "our DFT code", "energy_above_hull_meV_per_atom": 0, "band_gap_eV": 3.93, "magnetic_order_without_4f_moments": "none"}, "notes_on_the_results": {"on_the_method": {"known_error": "In our tests on crystals other than halides to which it gave 4 to 6 eV, HSE06 missed 14 measured band gaps by 0.4 eV on average, nearly always too narrow, and 28 edges of absorption by as much, either way."}}, "run_times": {"this_property": ["Our DFT code, HSE06 single point with band energies (38 atoms, 24 k-points, bands at 1 k-point): 6.6 min on 16 vCPUs (AMD EPYC)."]}}